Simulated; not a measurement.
{"formula": "Hg2MnTe3", "space_group": "P3m1", "property": "magnetocrystalline anisotropy and orbital moments", "method": {"name": "r²SCAN with spin–orbit coupling, in the projected form, by second variation", "program": "dft", "known_error": "On insulators with first-row d³ or high-spin d⁵ ions in our tests, it missed the measured anisotropy by up to 0.35 meV per magnetic atom. On eight of those in the DFT code, second variation missed by up to 0.13 meV, which was half of that crystal's measured value, and gave the wrong sign for one with a tiny anisotropy. r²SCAN has no unique form for spins that can tilt. On 60 random magnets with small cells, in the DFT code but with older PAW data and coarser k-meshes, the spin–orbit part in its multicollinear form, which we trust less, differed from the projected form's by a median of 21%, and had the other sign for 6. In the projected form, second variation came within 10% of self-consistent runs for 56 of the 58 of those that had both."}, "notes": ["These values belong to the calculated collinear order, which may well not be the real one, and another order would have others.", "With so heavy an element, second variation can be a third off a self-consistent result.", "The anisotropy is for 0 K, and includes the dipolar energy. We haven't tested the orbital moments against measurements.", "The remaining notes are on the crystal's structure and ground state.", "A non-collinear magnetic order, of which none was calculated, may be lower.", "The ground state's two gaps alone don't show whether spin–orbit coupling has inverted the bands.", "r²SCAN+rVV10 can choose the wrong magnetic order, or give one to a crystal that really has none."], "caution": "The crystal's structure or ground state is in some doubt; see the notes after the results.", "values": {"anisotropy_constant_MJ_per_m3": 0.16, "anisotropy_energy_meV_per_magnetic_atom": 0.19, "easy_axis": "[−0.17 −0.34 1]", "hard_axis": "a", "direction_is_clear_of_the_known_error": false, "orbital_moments_μB": {"spins along [−0.17 −0.34 1]": {"Mn": 0.026}, "spins along [0.50 1 0.04]": {"Mn": 0.02}}}, "structure": {"cell": {"a": 4.565, "c": 11.102}, "sites": [["Hg", "1a", 0, 0, 0], ["Hg", "1b", "1/3", "2/3", 0.3419], ["Mn", "1c", "2/3", "1/3", 0.6654], ["Te", "1a", 0, 0, 0.2533], ["Te", "1b", "1/3", "2/3", 0.5972], ["Te", "1c", "2/3", "1/3", 0.9101]], "relaxed_in": "r²SCAN+rVV10", "starting_structure": "a calculated one from the Materials Project"}, "ground_state": {"method": "r²SCAN+rVV10", "program": "dft", "energy_above_hull_meV_per_atom": 17, "magnetic_order": "antiferromagnetic"}, "notes_on_the_results": {"notes": ["In the calculated order, spins are opposed in 2/3 of the Mn–Mn pairs at 4.56 Å. The real crystal's pattern can be another.", "Spin–orbit coupling is added to the collinear state by second variation. In r²SCAN the spin moments within atomic spheres are Mn ±4.36 μB. Without spin–orbit coupling, and on a rough k-mesh, the gap is about 0.3 eV.", "The easiest direction comes out as [−0.17 −0.34 1]. Spins along [0.50 1 0.04] cost 0.195 meV per magnetic atom more, and along a, the hardest, 0.231. The barrier between the first two is K = 0.156 MJ/m³, to within about 0.011 from the k-points and their smearing. In our tests on insulators semilocal functionals have missed by as much as this K, so which direction is easiest is in some doubt. The order has less symmetry than the crystal, and this is for the domain whose spins are reversed by the shortest step along [110] and kept by that along a.", "In meV per magnetic atom, the energy along [0.50 1 0.04] less that along [−0.17 −0.34 1] is made of +0.147 from spin–orbit coupling in second variation and +0.048 from the dipolar fields between the atoms (without a sample's shape). Half the change in each element's spin–orbit energy is Hg +0.060, Mn +0.195, Te −0.112. That splits what two elements cause together equally between them, and would add up to the first part if second order were exact.", "Orbital moments are means over a site's atoms, projected on orthogonalised (Löwdin) atomic orbitals, in second variation, and positive where parallel to the atom's spin.", "The dipolar part is summed over the spin density of the run without spin–orbit coupling. It leaves out each atom's field on itself, taking an atom to be all the points that lie nearest to it. With touching spheres as the atoms, it would be +0.049 meV per magnetic atom, in place of +0.048.", "In its projected form, r²SCAN sees the spin density only along the direction that is being tested, so a tilt of the spins away from that direction has no exchange field.", "The finest k-mesh has 288 points, with a smearing of 0.05 eV. The directions are compared by their free energies at that smearing. The PAW data and the cutoff, of 528 eV, are the defaults of the DFT code.", "The remaining notes are on the crystal's structure and ground state.", "In its magnetic order, a distortion strains the crystal by up to 0.3% and shifts atoms by up to 0.02 Å, which is averaged out in the structure that is given.", "Calculated moments can open a gap as narrow as this crystal's in one that is really a metal, as r²SCAN's do in TaSe₂, though a real gap may also be wider."]}, "run_times": {"this_property": ["r²SCAN single point (12 atoms, 36 k-points, spin-polarised): 19 s on 8 vCPUs (Intel Xeon).", "NumPy and SciPy, dipolar sum over the spin density: 5 s on 8 vCPUs (Intel Xeon).", "r²SCAN single point with force-theorem magnetic anisotropy, continued from the converged state, 2 runs (12 atoms, 36 k-points, spin-polarised): 58 s and 3.6 min (288-point k-mesh for the non-self-consistent bands) on 8 vCPUs (Intel Xeon).", "Together these used 40 vCPU-minutes."]}}